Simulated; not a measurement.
{"material": "amorphous Al₂₆Ti₈Te₆₆ oxide", "family": "optical oxide films and glasses", "design": {"base": "Te", "second": "Ti", "second_percent": 8, "third": "Al", "third_percent": 26, "fourth": null, "fourth_percent": 0}, "nominal_atomic_percent": {"Al": 9.06, "O": 65.16, "Te": 23.0, "Ti": 2.79}, "method": "One cell of this glass, which learned potentials quenched from the melt and DFT then relaxed. One cell's values scatter about the glass's. Springs kept the hot anions from pairing. So fast a quench leaves more disorder than a real glass has, and the composition may really crystallise or unmix. VASP then calculated the cells in r²SCAN+rVV10 at one k-point, without spin. A cell counts as relaxed if no force is over 0.15 eV/Å. A learned potential proposes how the ions follow a strain or a field, and directions in which it slides are pinned. That can leave one cell's modulus a fifth too high. The moduli are Voigt's averages, an upper bound. Neighbours are counted within 1.32 times the cation's usual distance to its three nearest anions, and their means are over the cations. The mean bond length averages each kind of bond's median. The formation energy is from the elements' crystals and molecules, whose runs had their own cutoff and k-meshes, with no correction. The electrons' responses are plain r²SCAN's. The spectrum is of independent electrons on a finer mesh, with the empty bands raised by HSE06's shift. Tauc's line is fitted where α is 30,000 to 200,000 per cm, and no gap is given where it ends well below the cells' lowest transitions. The index is at 633 nm, from ε∞ in a finite field, with that spectrum's dispersion.", "check_against_measurements": {"summary": "Against measurements on dense films and bulk glasses of oxides and oxynitrides, this method's mean error, and its root-mean-square error in a change, were: density 1% low and 5% (45 cases); Young's modulus 18% low and 21% (29 cases); index 1% high and 3% (34 cases); dielectric constant κ 3% low and 37% (76 cases); Tauc gap 13% low and 23% (31 cases, and 1 with no value). Over amorphous materials of all sorts, they were 1% high and 2% for 50 bond lengths, and 1% high and 13% for 53 coordination numbers. No formation energy or thermal conductivity was compared.", "properties": {"density": {"bar": "met", "least_change_taken_as_resolved": "12%"}, "Young's modulus": {"bar": "missed, with an error in a change of 21% (23% among films), against a bar of 11% and 64% for predicting no change", "least_change_taken_as_resolved": "26%"}, "refractive index": {"bar": "missed, with an error in a change of 4.1% among films, against a bar of 3.5% and 19% for predicting no change", "least_change_taken_as_resolved": "7%"}, "dielectric constant κ": {"bar": "missed, with an error in a change of 37% (45% among films), against a bar of 15% and 90% for predicting no change", "least_change_taken_as_resolved": "57%"}, "Tauc gap": {"bar": "missed, with an error in a change of 23%, against a bar of 9% and 39% for predicting no change", "least_change_taken_as_resolved": "26%"}, "mean bond length": {"bar": "missed, with an error in a change of 2.7% among films, against a bar of 2% and 22% for predicting no change", "least_change_taken_as_resolved": "4%"}, "mean coordination number": {"bar": "missed, with an error in a change of 13% (15% among films), against a bar of 10% and 69% for predicting no change", "least_change_taken_as_resolved": "17%"}}}, "atoms_in_the_cell": {"Al": 8, "O": 64, "Te": 23, "Ti": 3}, "density_g_per_cm3": 4.94, "youngs_modulus_gpa": 63.754, "mean_coordination": 4.235, "mean_bond_length_angstrom": 1.91, "formation_energy_ev_per_atom": -1.728, "static_dielectric_constant": 17.613, "refractive_index": 2.067, "tauc_gap_ev": 3.541, "bulk_modulus_gpa": 37.684, "shear_modulus_gpa": 26.171, "electronic_dielectric_constant": 4.054, "hse06_gap_between_levels_at_gamma_ev": 3.636, "failures": [], "structure_from_the_learned_potential": {"cubic_cell_side_angstrom": 11.254, "positions_angstrom": {"Al": [[8.329, 4.274, 10.428], [9.53, 6.611, 5.786], [4.614, 6.913, 7.936], [10.356, 9.066, 1.125], [3.022, 0.673, 1.826], [0.645, 8.353, 3.961], [3.841, 6.836, 4.641], [4.057, 9.881, 9.013]], "O": [[2.127, 4.494, 5.594], [4.167, 3.461, 10.792], [6.796, 1.809, 4.14], [9.177, 3.641, 0.586], [1.09, 10.188, 7.164], [11.011, 3.46, 3.275], [0.197, 8.426, 9.216], [9.992, 10.557, 0.073], [11.136, 5.445, 10.116], [5.201, 7.861, 5.191], [6.109, 2.665, 1.45], [10.121, 6.481, 7.609], [7.757, 2.346, 6.805], [3.309, 10.993, 5.776], [1.6, 0.946, 0.599], [9.957, 7.669, 0.09], [3.906, 7.882, 3.047], [0.037, 2.586, 9.384], [2.758, 9.471, 10.104], [8.484, 6.02, 10.315], [4.059, 5.33, 3.667], [5.31, 3.752, 5.907], [0.829, 9.267, 0.578], [0.543, 3.416, 0.982], [4.234, 0.83, 0.446], [5.382, 2.415, 8.23], [1.649, 1.221, 3.074], [8.238, 7.826, 6.177], [8.593, 1.466, 9.993], [8.471, 4.99, 5.542], [3.032, 2.192, 6.499], [8.972, 6.855, 3.918], [7.637, 6.096, 1.737], [1.537, 9.795, 4.387], [8.51, 11.14, 3.294], [9.999, 10.888, 8.544], [2.048, 7.121, 4.782], [6.522, 9.082, 2.976], [10.528, 3.373, 6.667], [6.569, 4.058, 10.365], [1.273, 7.601, 2.442], [3.164, 5.586, 0.87], [3.398, 3.117, 2.199], [8.871, 3.829, 8.822], [8.732, 4.197, 3.175], [8.619, 8.226, 8.958], [4.308, 8.572, 7.97], [4.22, 5.823, 9.34], [1.562, 4.523, 8.071], [6.614, 8.158, 11.203], [10.571, 9.16, 2.943], [6.383, 6.723, 7.931], [8.569, 8.834, 1.658], [7.208, 11.061, 0.538], [6.443, 10.298, 5.448], [10.251, 10.768, 5.694], [10.97, 7.849, 5.444], [3.783, 0.245, 8.374], [3.01, 10.159, 2.012], [3.833, 6.155, 6.525], [9.464, 1.983, 4.626], [5.518, 10.174, 9.942], [10.95, 5.446, 5.136], [4.401, 0.912, 3.083]], "Te": [[5.506, 2.007, 10.953], [5.797, 9.813, 0.523], [9.757, 2.325, 8.129], [8.555, 10.866, 10.105], [10.286, 4.547, 1.815], [4.492, 0.974, 6.813], [2.633, 4.796, 2.534], [5.246, 2.568, 3.2], [1.413, 0.008, 5.48], [8.087, 0.722, 5.022], [7.227, 8.376, 7.646], [3.391, 4.124, 6.992], [1.141, 4.076, 9.868], [2.769, 8.357, 1.553], [7.57, 5.622, 3.69], [8.576, 9.199, 3.541], [5.159, 9.533, 4.264], [0.293, 1.587, 1.81], [0.959, 10.021, 10.094], [4.977, 5.213, 10.956], [6.575, 3.685, 7.376], [10.478, 9.587, 7.163], [1.107, 6.198, 6.187]], "Ti": [[9.897, 3.704, 4.985], [8.148, 7.251, 0.447], [10.093, 6.955, 9.345]]}}, "structure_relaxed_by_dft": {"cubic_cell_side_angstrom": 11.323, "positions_angstrom": {"Al": [[8.393, 4.3, 10.506], [9.593, 6.642, 5.82], [4.657, 6.956, 7.959], [10.424, 9.118, 1.12], [3.014, 0.669, 1.827], [0.656, 8.404, 3.974], [3.865, 6.901, 4.672], [4.062, 9.933, 9.078]], "O": [[2.131, 4.531, 5.636], [4.225, 3.523, 10.881], [6.755, 1.679, 4.174], [9.231, 3.682, 0.607], [1.1, 10.235, 7.195], [11.03, 3.481, 3.317], [0.179, 8.479, 9.259], [10.038, 10.595, 0.045], [11.214, 5.491, 10.152], [5.238, 7.922, 5.216], [6.115, 2.673, 1.512], [10.181, 6.518, 7.649], [7.772, 2.372, 6.892], [3.319, 11.066, 5.847], [1.579, 0.918, 0.578], [10.015, 7.721, 0.078], [3.91, 7.972, 3.091], [0.034, 2.663, 9.357], [2.735, 9.493, 10.124], [8.551, 6.051, 10.394], [4.084, 5.398, 3.687], [5.339, 3.769, 5.968], [0.821, 9.311, 0.556], [0.509, 3.39, 1.023], [4.21, 0.898, 0.444], [5.379, 2.43, 8.287], [1.641, 1.25, 3.041], [8.307, 7.857, 6.233], [8.692, 1.46, 10.076], [8.515, 5.042, 5.545], [3.058, 2.217, 6.588], [9.032, 6.906, 3.944], [7.705, 6.163, 1.761], [1.55, 9.838, 4.442], [8.581, 11.186, 3.346], [10.036, 10.933, 8.553], [2.053, 7.142, 4.792], [6.599, 9.096, 3.017], [10.528, 3.412, 6.696], [6.629, 4.082, 10.471], [1.308, 7.677, 2.455], [3.275, 5.632, 0.896], [3.442, 3.168, 2.233], [8.925, 3.854, 8.895], [8.786, 4.267, 3.188], [8.665, 8.229, 9.011], [4.38, 8.624, 8.044], [4.301, 5.836, 9.363], [1.603, 4.613, 8.137], [6.698, 8.228, 11.257], [10.652, 9.209, 2.947], [6.43, 6.774, 7.943], [8.647, 8.883, 1.68], [7.264, 11.103, 0.522], [6.548, 10.321, 5.469], [10.373, 10.835, 5.716], [11.052, 7.862, 5.451], [3.786, 0.229, 8.437], [2.995, 10.228, 2.024], [3.864, 6.208, 6.546], [9.41, 2.037, 4.655], [5.505, 10.225, 10.045], [11.016, 5.47, 5.178], [4.382, 0.914, 3.089]], "Te": [[5.516, 2.046, 11.082], [5.868, 9.847, 0.522], [9.788, 2.371, 8.151], [8.612, 10.942, 10.158], [10.361, 4.547, 1.836], [4.487, 0.976, 6.892], [2.693, 4.85, 2.536], [5.241, 2.546, 3.253], [1.427, 11.303, 5.527], [8.115, 0.702, 5.051], [7.299, 8.409, 7.691], [3.4, 4.172, 7.014], [1.135, 4.12, 9.892], [2.806, 8.429, 1.589], [7.631, 5.686, 3.711], [8.664, 9.249, 3.551], [5.248, 9.586, 4.293], [0.282, 1.549, 1.78], [0.95, 10.045, 10.147], [5.05, 5.265, 10.997], [6.572, 3.691, 7.452], [10.554, 9.666, 7.19], [1.097, 6.252, 6.194]], "Ti": [[9.93, 3.734, 4.985], [8.226, 7.29, 0.448], [10.15, 6.991, 9.383]]}}, "run_times": ["melt and quench on the learned potential PET-MAD-S 1.6 (with VASP's single points, to correct its pressure), 6 runs (98 to 103 atoms): 7,157 to 8,438 s each on 4 vCPUs (AMD EPYC).", "r²SCAN+rVV10 relaxation in VASP, 6 runs (98 to 103 atoms): 414 to 3,698 s each on 16 vCPUs (AMD EPYC, Intel Xeon).", "r²SCAN response to a field in VASP, 4 runs (98 to 103 atoms): 1,820 to 2,872 s each on 16 vCPUs (AMD EPYC).", "r²SCAN+rVV10 force constants in VASP, 4 runs (98 to 103 atoms): 587 to 935 s each on 16 vCPUs (AMD EPYC, Intel Xeon).", "r²SCAN+rVV10 elastic constants in VASP, 6 runs (98 to 103 atoms): 747 to 2,038 s each on 16 vCPUs (AMD EPYC, Intel Xeon).", "HSE06 levels in VASP, 4 runs (98 to 103 atoms): 195 to 260 s each on 16 vCPUs (AMD EPYC).", "r²SCAN optical spectrum in VASP, 4 runs (98 to 103 atoms): 714 to 914 s each on 16 vCPUs (AMD EPYC, Intel Xeon)."]}